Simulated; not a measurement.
{"formula": "TlBaNpCl6", "space_group": "P-31c", "property": "relaxed structure and formation energy", "method": {"name": "r²SCAN+U (U = 1 eV on Np)", "program": "dft", "known_error": "On 18 oxides and halides of Np and Pu in our tests, each left out of the fit of its elements' energies, it missed measured formation enthalpies by 0.04 eV per atom on average, but, partly against estimated enthalpies, it put some halides 0.05 to 0.27 too low."}, "notes": ["A learned potential took the relaxation's first steps, and DFT finished it. No distortion of lower symmetry was looked for, except any that an order of spins or orbitals brings, so the crystal may be unstable against one.", "The values with spin–orbit coupling rest on a further run, with no atom moved and the spins started along c. All the others leave it out.", "The hull is built from a list of measured and predicted phases of these elements, in the same method. Most of those were relaxed by a learned potential and then loosely by DFT, which in a few left the potential's cell as it was.", "The energies of the metals with a U, and of O₂, F₂ and Cl₂, each have a shift that is fitted to measured formation enthalpies.", "In our tests on halides, partly against estimated enthalpies, the method favoured trivalent Np too much, by up to 0.25 eV per atom, which bears on the energy above the hull.", "The formation energy is relative to hcp Tl, bcc Ba, Np's fitted energy and Cl₂'s fitted energy.", "Our list of phases has no other structure of this formula, so none was compared.", "The moments on neptunium are the spins alone, without the orbital moment, which opposes the spin and is usually as large or larger. The real moments on neptunium, and their order, may be quite different, or they may vanish.", "Neptunium has no stable isotope, so this crystal is radioactive.", "The formation energy isn't corrected for spin–orbit coupling.", "In our tests on NpO₂ and PuO₂, the gap in r²SCAN+U was 0.9 to 1.4 eV too narrow (against the measured gaps in McCleskey et al., J. Appl. Phys. 113, 013515, 2013).", "With spin–orbit coupling a gap in r²SCAN+U is usually too narrow, so it needn't be nearer the real one than the gap without.", "r²SCAN+U can choose the wrong magnetic order, or give one to a crystal that really has none."], "caution": "Some of these results are doubtful; see the notes after them.", "structure": {"cell": {"a": 7.822, "c": 12.342}, "sites": [["Tl", "2b", 0, 0, 0], ["Ba", "2c", "1/3", "2/3", 0.25], ["Np", "2d", "2/3", "1/3", 0.25], ["Cl", "12i", 0.03, 0.3733, 0.6301]], "relaxed_in": "r²SCAN+U (U = 1 eV on Np)", "before_relaxation": {"source": "a calculated one from the Alexandria database", "space_group": "P-31c", "cell": {"a": 7.781, "c": 12.953}, "sites": [["Tl", "2b", 0, 0, 0], ["Ba", "2c", "1/3", "2/3", 0.25], ["Np", "2d", "2/3", "1/3", 0.25], ["Cl", "12i", 0.0341, 0.3777, 0.6331]]}}, "values": {"formation_energy_eV_per_atom": -2.254, "energy_above_hull_meV_per_atom": 93, "band_gap_eV": 2.91, "gap_is_direct": true, "least_direct_gap_eV": 2.91, "density_g_per_cm3": 4.02, "volume_Å3_per_atom": 36.33, "magnetic_order": "ferromagnetic", "kind_of_order_is_decided_in_this_method": false, "net_moment_μB_per_formula_unit": 4.0, "band_gap_with_spin_orbit_eV": 2.71, "dimensions_of_bonding": 3, "is_polar": false, "nearest_neighbours_Å": {"Np–Cl": 2.76, "Ba–Cl": 3.08, "Tl–Cl": 3.24}, "neighbours": {"Tl": "6 Cl at 3.24 Å [TlCl₆ octahedron, angles 82 to 98°]", "Ba": "6 Cl at 3.08 Å [BaCl₆ octahedron, angles 74 to 99°]", "Np": "6 Cl at 2.76 Å [NpCl₆ octahedron, angles 84 to 94°]", "Cl": "1 Np at 2.76 Å, 1 Ba at 3.08 Å and 1 Tl at 3.24 Å"}, "lowest_mixture_of_other_formulas": [{"formula": "Tl2NpCl5", "space_group": "Pnma", "share_of_atoms": 0.444, "formation_energy_eV_per_atom": -1.848, "structure_is_from": "Alexandria"}, {"formula": "BaCl2", "space_group": "Fm-3m", "share_of_atoms": 0.333, "formation_energy_eV_per_atom": -2.935, "structure_is_from": "the Materials Project"}, {"formula": "NpCl3", "space_group": "P6_3/m", "share_of_atoms": 0.222, "formation_energy_eV_per_atom": -2.461, "structure_is_from": "the Materials Project"}], "energy_above_that_mixture_meV_per_atom": 93}, "notes_on_the_results": {"notes": ["Through its 6 Cl, Tl shares corners with 6 Ba and 6 Np. Through its 6 Cl, Ba shares edges with 3 Np, and corners with 6 Tl. Through its 6 Cl, Np shares edges with 3 Ba, and corners with 6 Tl.", "The BaCl₂ in the mixture lies 4 meV per atom below its usual form, which is in space group Pnma (COD 1528836).", "The magnetic order is undecided, since the lowest states are too close to rank with confidence. The spins lie 7.6 Å or more apart and hardly couple, so they would be paramagnetic at all but the lowest temperatures.", "Occupations of the f shells' natural orbitals, out of 1 for each spin, with U = 1 eV on Np: Np, majority 1.00 × 2, 0.99 × 2, 0.05, 0.02 × 2 and minority 0.04, 0.03 × 2, 0.01 × 3, 0.00. These 5f orbitals are found without spin–orbit coupling, which would mix them, so the real states are combinations of them.", "The electrons with a U may settle in several states, and this is the lowest that a search found in this cell.", "The band gap is direct, at a point near k = (0.47, −0.24, 0.03). Both edges of the gap belong to the majority spin. The valence bands are as high at K, to within 0.01 eV. The conduction bands are as low at Γ, to within 0.01 eV. Here k is in the reciprocal axes of the conventional cell."]}, "run_times": {"relaxation_and_ground_state": ["The learned potential PET-OMat, first guess at the structure, which DFT may not use (18 atoms): 7 s on 4 vCPUs (AMD EPYC).", "r²SCAN+U single point, 7 runs (18 atoms, spin-polarised): from 43 s (12 k-points, light settings) to 1.7 min (18 k-points) on 4 vCPUs (Intel Xeon), summing to 8.6 min.", "r²SCAN+U single point, 3 runs (36 atoms, 16 k-points, spin-polarised, light settings): 37 to 92 s each on 16 vCPUs, summing to 3.0 min.", "r²SCAN+U search for the lowest filling of the orbitals, 2 runs (18 atoms, 2×2×2 k-mesh, spin-polarised, light settings): 72 s to 1.7 min each on 4 vCPUs (Intel Xeon).", "r²SCAN+U relaxation, 3 runs (18 atoms, spin-polarised): from 67 s (75 k-points, 2 steps) to 3.6 min (18 k-points, 11 steps) on 16 vCPUs (Intel Xeon), summing to 6.3 min.", "r²SCAN+U single point with band energies, 3 runs (18 atoms, spin-polarised): from 29 s (12 k-points, bands at 13 k-points) to 66 s (75 k-points, bands at 30 k-points) on 16 vCPUs (Intel Xeon), summing to 2.6 min.", "r²SCAN+U+SOC single point with band energies, 2 runs (18 atoms, 12 k-points): 3.1 min (bands at 13 k-points) and 11 min (with a search for the band edges over many further k-points) on 16 vCPUs (Intel Xeon).", "Together these used 7.6 vCPU-hours."]}}